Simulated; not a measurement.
{"formula": "HgCr2S4", "space_group": "Fd-3m", "property": "the band gap in the modified Becke–Johnson potential, a semilocal stand-in for a hybrid", "method": {"name": "the mBJ potential, starting from the crystal as relaxed in r²SCAN", "program": "VASP 6.6.1", "run_in": "mBJ", "in_general": "Tran and Blaha's potential (2009) is made for gaps. It is self-consistent on the ground state's structure and magnetic order, without spin–orbit coupling. In our tests against measured gaps, it erred by 0.2 eV without bias for 29 common s–p semiconductors, where r²SCAN was 0.55 too low. mBJ averaged 0.7 too low for wide-gap insulators, 0.4 for empty d shells and 1.3 for copper(I). Open d shells can be far off. VASP gives the potential and its levels, and our own scripts find the band edges.", "caveats": ["The authors of mBJ fitted its two parameters to the measured band gaps of 23 solids, and this crystal may have been among them."]}, "values": {"band_gap_in_mBJ_in_eV": 0.79, "excess_of_the_least_direct_gap_over_the_band_gap_in_mBJ_in_eV": 0.03}, "structure": {"origin_choice": 2, "cell": {"a": 10.295}, "sites": [["Hg", "8a", 0.125, 0.125, 0.125], ["Cr", "16d", 0.5, 0.5, 0.5], ["S", "32e", 0.2658, 0.2658, 0.2658]], "relaxed_in": "r²SCAN", "starting_structure": "a calculated one from the Materials Project"}, "notes_on_the_results": {"notes": ["Band gap in mBJ, by VASP, on the structure and in the magnetic order that r²SCAN gave: 0.79 eV, from the top of the valence bands at Γ in the majority spin to the bottom of the conduction bands at Γ in the other. The least direct gap within one spin is 0.82 eV, at Γ.", "The potential's strength c, which follows from the cell's mean of |∇ρ|/ρ, is 1.27. Becke and Johnson's own potential has c = 1.", "Band gap in r²SCAN itself, by our DFT code in the ground state: 0.42 eV, from the top of the valence bands at a point near k = (0.22, 0.22, 0) in the majority spin to the bottom of the conduction bands at Γ in the other. Here k is in the reciprocal axes of the conventional cell.", "Moments within atomic spheres in mBJ: Cr 2.63 μB (r²SCAN has 2.80)."]}, "run_times": {"this_calculation": ["VASP, mBJ ground state and band-edge search, including its r²SCAN start (14 atoms, 4×4×4 k-mesh, spin-polarised): 11 min on 16 vCPUs (AMD EPYC)."]}}